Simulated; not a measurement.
{"formula": "ZrNiAl", "space_group": "P-62m", "property": "Bader charges", "method": {"name": "r²SCAN, with Bader's analysis of the density", "program": "our DFT code", "known_error": "In our tests on over 100 crystals, our DFT code's and VASP's mean charges of an element differed by 0.01 e in the median, and by about 0.3 e at most, in perchlorates, where our DFT code's match a calculation with all the electrons."}, "notes": ["Sites are numbered by element in the order of the structure's list, and are given only where an element's atoms differ by 0.05 e or more.", "A Bader charge is not an oxidation state: in a salt it's usually smaller, and in an alloy it also counts how the atoms share the space.", "Our own script averages the atoms' charges, and gives any maximum of the density on a bond between two like atoms of a non-metal or metalloid to those atoms.", "Electrons between the atoms, as in an electride, count as an atom's unless the density has a maximum there."], "values": {"mean_charges_e": {"Zr": 1.49, "Ni": -2.41, "Al": 0.91}, "charges_of_unlike_sites_e": {"Ni1": -3.08, "Ni2": -2.08}, "mean_basin_volumes_Å3": {"Zr": 14.3, "Ni": 22.0, "Al": 11.1}}, "structure": {"cell": {"a": 6.884, "c": 3.474}, "sites": [["Zr", "3f", 0.4092, 0, 0], ["Ni", "1a", 0, 0, 0], ["Ni", "2d", "1/3", "2/3", 0.5], ["Al", "3g", 0.752, 0, 0.5]], "relaxed_in": "r²SCAN", "starting_structure": "a calculated one from the Materials Project"}, "ground_state": {"method": "r²SCAN", "program": "our DFT code", "energy_above_hull_meV_per_atom": 0, "magnetic_order": "none"}, "run_times": {"this_property": ["Our DFT code, r²SCAN single point with Bader charges (9 atoms, 686 k-points): 41 s on 4 vCPUs (Intel Xeon)."]}}